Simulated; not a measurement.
{"formula": "Ni2O(BO3)", "space_group": "Pnma", "property": "orbital make-up of the electronic states", "method": {"name": "r²SCAN+U (U = 2.4 eV on Ni), with Löwdin's projections of the states", "program": "our DFT code", "known_error": "In our tests on eleven compounds of Cr to Ni, VASP's U, which acts on other orbitals than our DFT code's, gave the d states 1 to 9 points more of the valence edge, in one made the lowest empty state another band's, and moved the d states' centre up by up to 0.4 eV and the anion's p down by up to 0.6 in the five where those were compared, while another choice of orbitals often changes a share by 10 to 60% of itself."}, "notes": ["Our DFT code projects the states on free atoms' orbitals, made orthogonal by Löwdin's method, and our own script averages over energy, so counts and shares are approximate.", "A shell's centre is the mean energy of the middle 80% of its filled states, over all its element's atoms, and its marks are the means around their 10% and 90% points. Its count includes its share of the bonds, so a formally empty shell has one too.", "What a shell has below the lowest energy that is counted, as in the 2s bands of N, O and F, is left out, so its count can be short.", "Energies are from the valence-band top, and states are counted down to −12 eV. A shell may have gaps between its marks, so its centre is a mean and needn't be a level. Weight in a distant band can pull a mark far out, and the centre too.", "The U lowers the filled states of the shell that it acts on and raises the empty ones, so these figures depend on its size.", "The shares of the highest filled and the lowest empty state are means over any states that are degenerate with them. Those within 0.3 eV can differ, since a flatter band nearby can outweigh that state.", "The rest of the states lies in shells that aren't named, such as most elements' outer s, or in no orbital, as between the atoms. Most metals' empty p shells aren't projected on, so their neighbours' counts and shares take in part of that weight.", "The remaining notes are on the crystal's structure and ground state.", "In our tests on oxides of divalent Mn or Ni, the gap in r²SCAN with a U was mostly too narrow, by up to 1.8 eV.", "r²SCAN+U can choose the wrong magnetic order, or give one to a crystal that really has none."], "caution": "The crystal's structure or ground state is in some doubt; see the notes after the results.", "values": {"filled_shells": {"Ni 3d": {"electrons_per_atom": 8.1, "centre_eV": -3.0, "lower_mark_eV": -5.7, "upper_mark_eV": -1.2}, "B 2p": {"electrons_per_atom": 1.0, "centre_eV": -5.43, "lower_mark_eV": -7.0, "upper_mark_eV": -2.3}, "O 2p": {"electrons_per_atom": 5.0, "centre_eV": -3.8, "lower_mark_eV": -6.9, "upper_mark_eV": -0.8}}, "shares_within_0.3_eV_of_the_valence_band_top_percent": {"O 2p": 71, "Ni 3d": 26, "B 2p": 1, "the rest": 2}, "shares_within_0.3_eV_of_the_conduction_band_bottom_percent": {"O 2p": 63, "Ni 3d": 34, "B 2p": 1, "the rest": 3}, "shares_of_the_highest_filled_state_percent": {"O 2p": 74, "Ni 3d": 23, "the rest": 2}, "shares_of_the_lowest_empty_state_percent": {"O 2p": 61, "Ni 3d": 34, "B 2p": 1, "the rest": 4}}, "structure": {"cell": {"a": 9.103, "b": 3.056, "c": 9.162}, "sites": [["Ni", "4c", 0.1116, 0.25, 0.1951], ["Ni", "4c", 0.1217, 0.25, 0.5631], ["B", "4c", 0.1581, 0.25, 0.8735], ["O", "4c", 0.0125, 0.25, 0.3877], ["O", "4c", 0.0108, 0.25, 0.8706], ["O", "4c", 0.2355, 0.25, 0.004], ["O", "4c", 0.2367, 0.25, 0.7434]], "relaxed_in": "r²SCAN+U (U = 2.4 eV on Ni)", "starting_structure": "a calculated one from the Alexandria database"}, "ground_state": {"method": "r²SCAN+U", "program": "our DFT code", "energy_above_hull_meV_per_atom": 10, "magnetic_order": "antiferromagnetic"}, "notes_on_the_results": {"notes": ["The remaining notes are on the crystal's structure and ground state.", "The pattern of the opposed spins is in doubt, since the order that was lowest in rougher runs seems to lack a change of structure by which the ground state gained.", "In its magnetic order, a distortion strains the crystal by up to 2.0% and shifts atoms by up to 0.08 Å, which is averaged out in the structure that is given.", "The electrons with a U may settle in several states, and this is the lowest that a search found in this cell."]}, "run_times": {"this_property": ["Our DFT code, r²SCAN+U single point with density of states (56 atoms, 80 k-points, 324-point k-mesh for the density of states, spin-polarised): 8.7 min on 16 vCPUs (AMD EPYC)."]}}